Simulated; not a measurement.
{"formula": "Au2AlTe3", "space_group": "Cc", "property": "electric field gradients and quadrupole couplings", "method": {"name": "r²SCAN+rVV10", "program": "dft", "known_error": "These runs use's own PAW data, which differ from the ground state's."}, "notes": ["The gradients are for atoms at rest. Vzz is the tensor's principal value of largest size. A coupling is the size of eQVzz/h, for the isotope's tabulated quadrupole moment Q (Stone, IAEA, INDC(NDS)-0833, 2021). A site's number counts its element's sites in the structure's order.", "Spin–orbit coupling is left out, which can move the gradients at and beside Au and Te. In our tests it moved some heavy elements' by next to nothing, and Bi's in Bi₂Se₃ by over half."], "caution": "Some of these results are doubtful; see the notes after them.", "structure": {"cell": {"a": 7.573, "b": 13.202, "c": 7.523, "beta": 109.32}, "sites": [["Au", "4a", 0, 0.0823, 0], ["Au", "4a", 0.0153, 0.2566, 0.502], ["Al", "4a", 0.0229, 0.4171, 0.0126], ["Te", "4a", 0.3891, 0.4123, 0.124], ["Te", "4a", 0.3884, 0.078, 0.1376], ["Te", "4a", 0.3922, 0.2467, 0.6249]], "relaxed_in": "r²SCAN+rVV10", "starting_structure": "a calculated one from the Alexandria database"}, "values": {"sites": {"Au1": {"Vzz_1e21_V_per_m2": -4.9, "asymmetry": 0.64, "Vzz_axis": "at 27° to its shortest bond (to Te)", "isotope": "197Au", "quadrupole_coupling_size_MHz": 64.9, "highest_NQR_line_MHz": 34.6}, "Au2": {"Vzz_1e21_V_per_m2": -2.66, "asymmetry": 0.5, "Vzz_axis": "at 59° to its shortest bond (to Te)", "isotope": "197Au", "quadrupole_coupling_size_MHz": 35.2, "highest_NQR_line_MHz": 18.3}, "Al": {"Vzz_1e21_V_per_m2": -0.72, "asymmetry": 0.8, "isotope": "27Al", "quadrupole_coupling_size_MHz": 2.54, "highest_NQR_line_MHz": 0.695}, "Te1": {"Vzz_1e21_V_per_m2": -5.21, "asymmetry": 0.82}, "Te2": {"Vzz_1e21_V_per_m2": -8.65, "asymmetry": 0.78}, "Te3": {"Vzz_1e21_V_per_m2": -3.29, "asymmetry": 0.62}}}, "ground_state": {"method": "r²SCAN+rVV10", "program": "dft", "energy_above_hull_meV_per_atom": 86, "magnetic_order": "none"}, "notes_on_the_results": {"notes": ["By Löwdin's projections in the DFT code, Au1's d orbitals hold 9.74 electrons, and dxy + dx²−y² − (dxz + dyz)/2 − dz² is +0.03, with z along the axis of Vzz; Au2's d orbitals hold 9.74 electrons, and dxy + dx²−y² − (dxz + dyz)/2 − dz² is −0.01, with z along the axis of Vzz. These counts move charge from anions to cations, so they compare only between sites with like neighbours, and to about 0.03 electron. A positive imbalance makes Vzz more positive, but uneven p orbitals, which aren't counted, often outweigh it.", "The gradient at Au1 and Au2 is less sure than the known error says. Those of linear gold(I) were 11 to 38% too small, and those of square-planar gold(III) up to 1.9 mm/s off, most of all where the measured one is near zero.", "At Al, Te1, Te2 and Te3, a coarser mesh of k-points may change the gradient by up to a quarter, or by 0.04 × 10²¹ V/m² where it is small.", "Where the asymmetry is near 1, Vzz's sign and axis say little."]}, "run_times": {"this_property": ["r²SCAN+rVV10 single point with electric field gradients (12 atoms, 576 k-points): 3.0 min on 16 vCPUs (Intel Xeon).", "r²SCAN+rVV10 single point with electric field gradients on a coarser k-mesh as a check (12 atoms, 294 k-points): 2.9 min on 4 vCPUs (Intel Xeon).", "r²SCAN+rVV10 single point (12 atoms, 294 k-points): 45 s on 16 vCPUs (AMD EPYC).", "Together these used 71 vCPU-minutes."]}}